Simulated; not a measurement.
{"formula": "CaCuAu", "space_group": "P-6m2", "property": "Bader charges", "method": {"name": "r²SCAN, with Bader's analysis of the density", "program": "our DFT code", "known_error": "In our tests on over 100 crystals, our DFT code's and VASP's mean charges of an element differed by 0.01 e in the median, and by about 0.3 e at most, in perchlorates, where our DFT code's match a calculation with all the electrons."}, "notes": ["A Bader charge is not an oxidation state: in a salt it's usually smaller, and in an alloy it also counts how the atoms share the space.", "Our own script averages the atoms' charges, and gives any maximum of the density on a bond between two like atoms of a non-metal or metalloid to those atoms.", "Electrons between the atoms, as in an electride, count as an atom's unless the density has a maximum there.", "The values leave out spin–orbit coupling."], "values": {"mean_charges_e": {"Ca": 1.43, "Cu": -0.29, "Au": -1.14}, "mean_basin_volumes_Å3": {"Ca": 13.8, "Cu": 19.6, "Au": 29.6}}, "structure": {"cell": {"a": 4.395, "c": 3.763}, "sites": [["Ca", "1a", 0, 0, 0], ["Cu", "1d", "1/3", "2/3", 0.5], ["Au", "1f", "2/3", "1/3", 0.5]], "relaxed_in": "r²SCAN", "starting_structure": "a calculated one from the Alexandria database"}, "ground_state": {"method": "r²SCAN", "program": "our DFT code", "energy_above_hull_meV_per_atom": 83, "magnetic_order": "none"}, "run_times": {"this_property": ["Our DFT code, r²SCAN single point with Bader charges (3 atoms, 4,050 k-points): 43 s on 4 vCPUs (Intel Xeon)."]}}